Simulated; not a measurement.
{"material": "amorphous Hf₅₈Zr₄₂ oxynitride with 35% N", "family": "amorphous high-κ oxides", "design": {"base": "Hf", "second": "Zr", "second_percent": 42, "third": null, "third_percent": 0, "fourth": null, "fourth_percent": 0, "nitrogen": 35}, "nominal_atomic_percent": {"Hf": 21.46, "N": 22.05, "O": 40.94, "Zr": 15.54}, "method": "One cell of this glass, which learned potentials quenched from the melt and DFT then relaxed. One cell's values scatter about the glass's. Springs kept the hot anions from pairing. So fast a quench leaves more disorder than a real glass has, and the composition may really crystallise or unmix. VASP then calculated the cells in r²SCAN+rVV10 at one k-point, without spin. A cell counts as relaxed if no force is over 0.15 eV/Å. A learned potential proposes how the ions follow a strain or a field, and directions in which it slides are pinned. That can leave one cell's modulus a fifth too high. The moduli are Voigt's averages, an upper bound. Neighbours are counted within 1.32 times the cation's usual distance to its three nearest anions, and their means are over the cations. The mean bond length averages each kind of bond's median. The formation energy is from the elements' crystals and molecules, whose runs had their own cutoff and k-meshes, with no correction. The electrons' responses are plain r²SCAN's. The spectrum is of independent electrons on a finer mesh, with the empty bands raised by HSE06's shift. Tauc's line is fitted where α is 30,000 to 200,000 per cm, and no gap is given where it ends well below the cells' lowest transitions. The index is at 633 nm, from ε∞ in a finite field, with that spectrum's dispersion.", "check_against_measurements": {"summary": "Against measurements on dense films and bulk glasses of oxides and oxynitrides, this method's mean error, and its root-mean-square error in a change, were: density 1% low and 5% (45 cases); Young's modulus 18% low and 21% (29 cases); index 1% high and 3% (34 cases); dielectric constant κ 3% low and 37% (76 cases); Tauc gap 13% low and 23% (31 cases, and 1 with no value). Over amorphous materials of all sorts, they were 1% high and 2% for 50 bond lengths, and 1% high and 13% for 53 coordination numbers. No formation energy or thermal conductivity was compared.", "properties": {"density": {"bar": "met", "least_change_taken_as_resolved": "12%"}, "Young's modulus": {"bar": "missed, with an error in a change of 21% (23% among films), against a bar of 11% and 64% for predicting no change", "least_change_taken_as_resolved": "26%"}, "refractive index": {"bar": "missed, with an error in a change of 4.1% among films, against a bar of 3.5% and 19% for predicting no change", "least_change_taken_as_resolved": "7%"}, "dielectric constant κ": {"bar": "missed, with an error in a change of 37% (45% among films), against a bar of 15% and 90% for predicting no change", "least_change_taken_as_resolved": "57%"}, "Tauc gap": {"bar": "missed, with an error in a change of 23%, against a bar of 9% and 39% for predicting no change", "least_change_taken_as_resolved": "26%"}, "mean bond length": {"bar": "missed, with an error in a change of 2.7% among films, against a bar of 2% and 22% for predicting no change", "least_change_taken_as_resolved": "4%"}, "mean coordination number": {"bar": "missed, with an error in a change of 13% (15% among films), against a bar of 10% and 69% for predicting no change", "least_change_taken_as_resolved": "17%"}}}, "known_limit": "In the comparison with measurements, five of nine films with much La or Zr had a calculated κ of 1.6 to 1.8 times the measured one, though two of LaLuO₃ had a third too little. So a rise in κ that comes from adding either may not be real.", "atoms_in_the_cell": {"Hf": 21, "N": 22, "O": 41, "Zr": 16}, "density_g_per_cm3": 8.037, "youngs_modulus_gpa": 187.598, "mean_coordination": 6.054, "mean_bond_length_angstrom": 2.133, "formation_energy_ev_per_atom": -2.996, "bulk_modulus_gpa": 163.856, "shear_modulus_gpa": 71.647, "failures": [], "structure_from_the_learned_potential": {"cubic_cell_side_angstrom": 10.863, "positions_angstrom": {"Hf": [[7.067, 6.292, 8.592], [3.834, 7.77, 6.615], [8.935, 1.36, 1.661], [1.859, 10.584, 6.433], [9.007, 3.526, 7.752], [8.038, 4.638, 2.793], [0.763, 8.175, 4.499], [3.15, 3.3, 2.183], [0.811, 6.027, 6.867], [10.089, 3.62, 4.689], [6.901, 9.145, 6.703], [7.151, 1.835, 5.638], [5.635, 6.366, 0.745], [7.049, 0.856, 9.484], [1.619, 3.03, 8.688], [2.88, 5.612, 10.096], [4.257, 0.591, 8.256], [4.647, 0.002, 4.646], [0.098, 3.781, 1.237], [5.648, 4.721, 5.026], [8.891, 9.881, 4.161]], "N": [[4.277, 1.678, 1.408], [9.531, 3.151, 2.687], [7.137, 1.875, 0.734], [6.923, 7.546, 10.285], [6.032, 10.337, 8.279], [8.054, 10.758, 5.95], [7.683, 8.323, 4.797], [2.733, 0.799, 4.759], [3.893, 4.659, 0.849], [5.192, 1.99, 9.403], [7.17, 3.478, 4.352], [2.518, 1.532, 7.391], [5.177, 9.157, 5.575], [5.876, 4.902, 9.673], [9.281, 2.3, 5.967], [7.326, 2.414, 7.824], [3.794, 4.04, 3.938], [0.894, 4.576, 10.129], [2.513, 6.814, 7.968], [6.852, 5.16, 6.785], [6.545, 10.153, 0.079], [0.093, 10.336, 5.327]], "O": [[1.199, 9.826, 10.564], [4.458, 6.616, 5.011], [1.699, 1.505, 10.097], [8.843, 5.218, 9.022], [0.502, 10.281, 8.072], [4.512, 6.869, 2.455], [1.504, 2.053, 1.862], [9.674, 10.489, 0.653], [1.679, 10.313, 2.187], [8.099, 7.635, 7.369], [1.41, 7.22, 10.691], [4.906, 9.748, 2.896], [1.033, 2.789, 4.502], [9.873, 0.683, 3.344], [9.868, 4.914, 6.464], [5.471, 7.678, 7.878], [6.898, 7.662, 1.991], [2.434, 8.856, 5.423], [5.141, 1.265, 6.308], [1.463, 4.059, 6.877], [10.23, 8.73, 3.061], [9.421, 5.492, 4.033], [1.638, 7.537, 2.713], [4.145, 7.285, 10.458], [9.806, 7.896, 0.313], [6.196, 0.989, 3.886], [10.398, 7.37, 5.791], [3.322, 4.036, 8.941], [1.746, 6.323, 5.08], [10.116, 2.138, 0.218], [6.856, 6.038, 4.025], [8.908, 0.136, 8.857], [1.549, 4.696, 2.351], [9.587, 5.234, 1.041], [10.834, 7.222, 8.426], [4.362, 3.94, 6.463], [10.477, 2.204, 8.384], [3.115, 9.526, 7.797], [6.599, 4.706, 1.416], [3.859, 10.396, 10.152], [7.818, 10.333, 2.447]], "Zr": [[5.36, 8.892, 9.718], [5.544, 3.244, 0.257], [9.745, 0.501, 6.904], [2.686, 0.477, 0.638], [5.798, 7.94, 3.788], [5.552, 3.661, 8.075], [8.38, 6.478, 5.589], [1.507, 8.423, 8.942], [2.947, 5.992, 3.389], [5.952, 0.362, 1.796], [10.652, 0.469, 9.918], [0.589, 8.637, 1.322], [7.99, 8.825, 0.774], [10.285, 6.112, 10.182], [2.806, 2.827, 5.689], [1.001, 0.869, 3.565]]}}, "structure_relaxed_by_dft": {"cubic_cell_side_angstrom": 10.844, "positions_angstrom": {"Hf": [[7.049, 6.288, 8.601], [3.825, 7.715, 6.543], [8.886, 1.485, 1.642], [1.881, 10.591, 6.395], [9.032, 3.457, 7.809], [8.237, 5.241, 2.47], [0.793, 8.214, 4.458], [3.103, 3.295, 2.18], [0.801, 6.01, 6.793], [9.584, 3.469, 4.571], [6.862, 9.082, 6.722], [7.121, 1.72, 5.792], [5.644, 6.257, 0.713], [7.031, 0.825, 9.502], [1.654, 3.014, 8.654], [2.852, 5.623, 10.083], [4.241, 0.579, 8.244], [4.594, 10.783, 4.615], [0.114, 3.845, 1.204], [5.704, 4.597, 4.998], [8.863, 9.859, 4.146]], "N": [[4.253, 1.662, 1.449], [9.343, 3.385, 2.45], [7.091, 1.805, 0.698], [6.885, 7.511, 10.309], [6.032, 10.285, 8.314], [8.052, 10.647, 5.983], [7.714, 8.27, 4.8], [2.676, 0.871, 4.7], [3.883, 4.639, 0.85], [5.164, 1.98, 9.394], [7.373, 3.415, 4.633], [2.513, 1.55, 7.347], [5.203, 9.049, 5.506], [5.895, 4.888, 9.749], [9.259, 2.173, 6.136], [7.264, 2.444, 7.881], [3.744, 4.051, 3.93], [0.88, 4.597, 10.075], [2.497, 6.813, 7.921], [6.7, 5.2, 6.833], [6.533, 10.083, 0.118], [0.111, 10.303, 5.24]], "O": [[1.21, 9.846, 10.537], [4.512, 6.54, 4.985], [1.746, 1.528, 10.088], [8.829, 5.205, 9.038], [0.54, 10.24, 8.034], [4.596, 6.854, 2.424], [1.42, 2.105, 1.851], [9.694, 10.567, 0.735], [1.613, 10.333, 2.199], [8.106, 7.595, 7.388], [1.412, 7.242, 10.632], [4.917, 9.659, 2.87], [0.789, 2.803, 4.486], [9.629, 0.946, 3.49], [9.788, 4.844, 6.466], [5.443, 7.673, 7.87], [7.247, 7.282, 1.996], [2.498, 8.911, 5.35], [5.125, 0.973, 6.335], [1.48, 4.075, 6.87], [10.203, 8.742, 3.019], [9.449, 5.494, 4.062], [1.664, 7.563, 2.687], [4.133, 7.234, 10.455], [9.814, 8.03, 0.135], [6.138, 0.977, 3.902], [10.408, 7.348, 5.724], [3.346, 4.09, 8.89], [1.852, 6.408, 5.09], [10.092, 2.208, 0.196], [6.897, 5.97, 4.07], [8.907, 0.143, 8.891], [1.562, 4.755, 2.307], [9.719, 5.543, 1.068], [10.829, 7.245, 8.332], [4.457, 3.637, 6.355], [10.521, 2.198, 8.447], [3.132, 9.518, 7.736], [6.59, 4.596, 1.524], [3.836, 10.342, 10.155], [7.772, 10.219, 2.463]], "Zr": [[5.323, 8.858, 9.735], [5.535, 3.196, 0.295], [9.744, 0.392, 6.915], [2.676, 0.47, 0.666], [5.857, 7.861, 3.809], [5.486, 3.709, 8.101], [8.377, 6.421, 5.628], [1.537, 8.45, 8.89], [2.982, 6.016, 3.356], [5.937, 0.322, 1.828], [10.651, 0.515, 9.938], [0.59, 8.664, 1.294], [8.009, 8.772, 0.784], [10.301, 6.192, 10.05], [2.664, 2.884, 5.588], [0.882, 0.923, 3.595]]}}, "run_times": ["melt and quench on the learned potential PET-MAD-S 1.6 (with VASP's single points, to correct its pressure), 6 runs (100 atoms): 2,975 to 8,507 s each on 4 vCPUs (AMD EPYC, Intel Xeon).", "r²SCAN+rVV10 relaxation in VASP, 6 runs (100 atoms): 382 to 1,646 s each on 16 vCPUs (AMD EPYC, Intel Xeon).", "r²SCAN response to a field in VASP, 4 runs (100 atoms): 1,840 to 3,181 s each on 16 vCPUs (AMD EPYC).", "r²SCAN+rVV10 force constants in VASP, 4 runs (100 atoms): 561 to 1,147 s each on 16 vCPUs (AMD EPYC, Intel Xeon).", "r²SCAN+rVV10 elastic constants in VASP, 6 runs (100 atoms): 847 to 4,315 s each on 16 vCPUs (AMD EPYC, Intel Xeon).", "HSE06 levels in VASP, 4 runs (100 atoms): 235 to 315 s each on 16 vCPUs (AMD EPYC).", "r²SCAN optical spectrum in VASP, 4 runs (100 atoms): 586 to 1,184 s each on 16 vCPUs (AMD EPYC, Intel Xeon)."]}